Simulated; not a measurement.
{"formula": "ScPdAl", "space_group": "Pnma", "property": "electric field gradients and quadrupole couplings", "method": {"name": "r²SCAN", "program": "our DFT code", "known_error": "In our tests on 74 crystals, 83 quadrupole couplings of various elements lay typically 10% from the measured ones, and within 25% four times in five, though small ones can be far off."}, "notes": ["The gradients are for atoms at rest. Vzz is the tensor's principal value of largest size. A coupling is the size of eQVzz/h, for the isotope's tabulated quadrupole moment Q (Stone, IAEA, INDC(NDS)-0833, 2021).", "The gradient at Pd is what is left of large parts that cancel. In our repeats of gradients over 0.3 × 10²¹ V/m² that passed our other checks, our DFT code's and VASP's sizes differed by over a quarter at 3 of 36 sites of Pd and 12 of 55 of Pt."], "caution": "Some of these results are doubtful; see the notes after them.", "values": {"sites": {"Sc": {"Vzz_1e21_V_per_m2": 2.01, "asymmetry": 0.29, "isotope": "45Sc", "quadrupole_coupling_size_MHz": 10.7, "highest_NQR_line_MHz": 2.27}, "Pd": {"Vzz_1e21_V_per_m2": 12.9, "asymmetry": 0.65, "isotope": "105Pd", "quadrupole_coupling_size_MHz": 205, "highest_NQR_line_MHz": 57.6}, "Al": {"Vzz_1e21_V_per_m2": 1.53, "asymmetry": 0.8, "Vzz_axis": "at 24° to its shortest bond (to Pd)", "isotope": "27Al", "quadrupole_coupling_size_MHz": 5.41, "highest_NQR_line_MHz": 1.48}}}, "structure": {"cell": {"a": 6.467, "b": 4.326, "c": 7.534}, "sites": [["Sc", "4c", 0.0281, 0.25, 0.1839], ["Pd", "4c", 0.2616, 0.25, 0.8851], ["Al", "4c", 0.1497, 0.25, 0.5618]], "relaxed_in": "r²SCAN", "starting_structure": "a calculated one from the Alexandria database"}, "ground_state": {"method": "r²SCAN", "program": "our DFT code", "energy_above_hull_meV_per_atom": 0, "magnetic_order": "none"}, "notes_on_the_results": {"notes": ["By Löwdin's projections, Al's p orbital along the axis of Vzz holds 0.78 electrons, and the two across it 0.90 each on average. These counts move charge from anions to cations, so they compare only between sites with like neighbours, and to about 0.03 electron. In our tests an imbalance of under 0.2 electron followed the gradient poorly.", "At Sc and Pd, a coarser mesh of k-points may change the gradient by up to a quarter, or by 0.04 × 10²¹ V/m² where it is small."]}, "run_times": {"this_property": ["Our DFT code, r²SCAN single point with electric field gradients (12 atoms, 840 k-points): 12 s on 16 vCPUs (AMD EPYC).", "Our DFT code, r²SCAN single point with electric field gradients (12 atoms, 420 k-points): 25 s on 4 vCPUs (AMD EPYC).", "Our DFT code, r²SCAN single point (12 atoms, 420 k-points): 35 s on 4 vCPUs (AMD EPYC).", "Together these used 7.2 vCPU-minutes."]}}